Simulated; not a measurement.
{"formula": "CrThN2", "space_group": "P4/mmm", "property": "band gap", "method": {"name": "HSE06, without phonons or spin–orbit coupling", "program": "dft", "known_error": "In our tests HSE06 left no gap in two magnets that are measured to have one of about 1 eV or more."}, "notes": ["The calculation keeps the crystal's symmetry, so it could miss a gap that needs orbitals or charges to order, or atoms to pair.", "The remaining notes are on the crystal's structure and ground state.", "A non-collinear magnetic order, of which none was calculated, may be lower.", "r²SCAN can give a metal moments that are too large, or that the real one lacks, and can choose the wrong order."], "structure": {"cell": {"a": 3.945, "c": 3.382}, "sites": [["Cr", "1a", 0, 0, 0], ["Th", "1d", 0.5, 0.5, 0.5], ["N", "2f", 0, 0.5, 0]], "relaxed_in": "r²SCAN", "starting_structure": "a calculated one from the Alexandria database"}, "values": {"band_gap_eV": 0.0}, "ground_state": {"method": "r²SCAN", "program": "dft", "energy_above_hull_meV_per_atom": 51, "band_gap_eV": 0.0, "band_gap_with_spin_orbit_eV": 0.0, "magnetic_order": "antiferromagnetic"}, "run_times": {"this_property": ["HSE06 single point with band energies (8 atoms, 128 k-points, bands at 6 k-points, spin-polarised): 1.8 min on 16 vCPUs (Intel Xeon).", "PBEsol+U single point, 2 runs (8 atoms, 3×3×3 k-mesh, spin-polarised): 7 s each on 4 vCPUs (Intel Xeon).", "PBEsol+U search for the lowest filling of the orbitals (8 atoms, 3×3×3 k-mesh, spin-polarised, light settings): 13 s on 4 vCPUs (Intel Xeon).", "HSE06 single point (8 atoms, 128 k-points, spin-polarised): 56 s on 16 vCPUs (Intel Xeon).", "Together these used 45 vCPU-minutes."]}}